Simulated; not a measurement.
{"series": "Guests making the same hops into vacancies of amorphous Ti₄₇N₃₃O₂₀: hop 3, between sites of Ti", "what_changes": "the guest", "about": "These values are gathered from the members' own records, and the series may have further members that aren't given here. A pair of members is compared in the methods that have both. The methods disagree on it if two put it in opposite orders, each by more than any stated margin, and it's otherwise too close to tell if one is within that margin. Signs are counted likewise. A percentage is null where the mean size is within the margin. Agreement between methods doesn't show that they're right.", "quantities": [{"quantity": "the energy of putting the guest on that site, against both elements, in eV", "methods_and_checks": ["Plane-wave PAW DFT, on paths that a learned potential proposed, in cells of 100 to 120 atoms that learned potentials quenched. The other methods are single points on them, and PBEsol's and RPBE's are scaled to their own volumes. This sort of host hasn't been checked. In metallic glasses, changes between guests in the main method's mean activation over the host's own atom missed those in measured activation energies of diffusion by 105% of their size. Sites differ, and one guest's barriers in one host scatter by a median 60% of their mean."], "members": [{"member": "Li", "r²SCAN": 1.23, "PBEsol": 1.56, "RPBE": 1.02}, {"member": "Be", "r²SCAN": 1.31, "PBEsol": 1.53, "RPBE": 1.09}, {"member": "B", "r²SCAN": 2.66, "PBEsol": 2.58, "RPBE": 2.29}, {"member": "Na", "r²SCAN": 2.85, "PBEsol": 3.25, "RPBE": 2.82}, {"member": "Mg", "r²SCAN": 1.52, "PBEsol": 1.78, "RPBE": 1.45}, {"member": "Al", "r²SCAN": 1.29, "PBEsol": 1.45, "RPBE": 1.21}, {"member": "Si", "r²SCAN": 2.31, "PBEsol": 2.25, "RPBE": 2.12}, {"member": "P", "note": "With no vacancy beside it, the guest slid 1.3 Å off the site.", "r²SCAN": 3.79, "PBEsol": 3.71, "RPBE": 3.36}, {"member": "V", "r²SCAN": 1.08, "PBEsol": 1.14, "RPBE": 1.03}, {"member": "Cr"}, {"member": "Mn"}, {"member": "Fe"}, {"member": "Co"}, {"member": "Ni"}, {"member": "Cu", "r²SCAN": 3.3, "PBEsol": 3.46, "RPBE": 3.0}, {"member": "Zn", "r²SCAN": 3.27, "PBEsol": 3.47, "RPBE": 3.13}, {"member": "Ga", "r²SCAN": 3.59, "PBEsol": 3.64, "RPBE": 3.43}, {"member": "Ge", "r²SCAN": 5.13, "PBEsol": 4.87, "RPBE": 4.75}, {"member": "Y", "r²SCAN": 1.26, "PBEsol": 1.24, "RPBE": 1.15}, {"member": "Zr", "r²SCAN": 0.48, "PBEsol": 0.4, "RPBE": 0.4}, {"member": "Nb", "r²SCAN": 1.14, "PBEsol": 1.02, "RPBE": 1.01}, {"member": "Mo", "r²SCAN": 2.36, "PBEsol": 2.16, "RPBE": 2.12}, {"member": "Ru", "r²SCAN": 3.43, "PBEsol": 3.44, "RPBE": 3.09}, {"member": "Rh", "r²SCAN": 3.49, "PBEsol": 3.51, "RPBE": 3.15}, {"member": "Pd", "r²SCAN": 3.46, "PBEsol": 3.5, "RPBE": 3.09}, {"member": "Ag", "r²SCAN": 4.63, "PBEsol": 4.67, "RPBE": 4.3}, {"member": "In", "r²SCAN": 5.01, "PBEsol": 5.07, "RPBE": 4.9}, {"member": "Sn", "r²SCAN": 5.49, "PBEsol": 5.36, "RPBE": 5.05}, {"member": "Sb", "r²SCAN": 6.09, "PBEsol": 5.78, "RPBE": 5.52}, {"member": "La", "r²SCAN": 2.91, "PBEsol": 2.66, "RPBE": 2.5}, {"member": "Hf", "r²SCAN": 0.39, "PBEsol": 0.37, "RPBE": 0.4}, {"member": "Ta", "r²SCAN": 1.22, "PBEsol": 1.06, "RPBE": 1.09}, {"member": "W", "r²SCAN": 2.75, "PBEsol": 2.45, "RPBE": 2.46}, {"member": "Re", "r²SCAN": 3.69, "PBEsol": 3.45, "RPBE": 3.39}, {"member": "Ir", "r²SCAN": 4.11, "PBEsol": 4.08, "RPBE": 3.7}, {"member": "Pt", "r²SCAN": 3.67, "PBEsol": 3.76, "RPBE": 3.3}, {"member": "Au", "note": "With no vacancy beside it, the guest slid 1.2 Å off the site.", "r²SCAN": 4.62, "PBEsol": 4.72, "RPBE": 4.23}, {"member": "Bi", "r²SCAN": 6.99, "PBEsol": 6.61, "RPBE": 6.36}]}, {"quantity": "the guest's binding to the vacancy, positive where they attract, in eV", "methods_and_checks": ["Plane-wave PAW DFT, on paths that a learned potential proposed, in cells of 100 to 120 atoms that learned potentials quenched. The other methods are single points on them, and PBEsol's and RPBE's are scaled to their own volumes. This sort of host hasn't been checked. In metallic glasses, changes between guests in the main method's mean activation over the host's own atom missed those in measured activation energies of diffusion by 105% of their size. Sites differ, and one guest's barriers in one host scatter by a median 60% of their mean."], "members": [{"member": "Li", "r²SCAN": -0.43, "PBEsol": -0.35, "RPBE": -0.41}, {"member": "Be", "note": "The guest's places with and without the vacancy are 1.4 Å apart, so the difference between two sites might count as binding."}, {"member": "B", "note": "The guest's places with and without the vacancy are 1.5 Å apart, so the difference between two sites might count as binding."}, {"member": "Na", "r²SCAN": -0.11, "RPBE": -0.11}, {"member": "Mg", "r²SCAN": 0.04, "PBEsol": 0.1, "RPBE": 0.01}, {"member": "Al", "r²SCAN": 0.08, "PBEsol": 0.16, "RPBE": 0.05}, {"member": "Si", "note": "Beside the vacancy the guest led to an arrangement that is lower for the host's own atom too, and that gain would count as binding."}, {"member": "P", "note": "The guest's places with and without the vacancy are 1.4 Å apart, so the difference between two sites might count as binding."}, {"member": "V", "r²SCAN": -0.1, "PBEsol": -0.23, "RPBE": -0.21}, {"member": "Cr"}, {"member": "Mn"}, {"member": "Fe"}, {"member": "Co"}, {"member": "Ni"}, {"member": "Cu", "note": "The guest's places with and without the vacancy are 1.1 Å apart, so the difference between two sites might count as binding."}, {"member": "Zn", "note": "The guest's places with and without the vacancy are 1.5 Å apart, so the difference between two sites might count as binding."}, {"member": "Ga", "note": "The pair falls from its start with hardly any barrier, so that is no resting place."}, {"member": "Ge", "note": "The guest's places with and without the vacancy are 1.6 Å apart, so the difference between two sites might count as binding."}, {"member": "Y", "r²SCAN": 0.53, "PBEsol": 0.48, "RPBE": 0.37}, {"member": "Zr", "r²SCAN": 0.36, "PBEsol": 0.31, "RPBE": 0.27}, {"member": "Nb", "r²SCAN": -0.13, "PBEsol": -0.19, "RPBE": -0.3}, {"member": "Mo", "r²SCAN": -0.49, "PBEsol": -0.45, "RPBE": -0.53}, {"member": "Ru", "r²SCAN": -0.04, "PBEsol": -0.14, "RPBE": -0.21}, {"member": "Rh", "note": "Its record lists a doubt.", "r²SCAN": 0.16, "PBEsol": 0.17, "RPBE": 0.08}, {"member": "Pd", "note": "The guest's places with and without the vacancy are 1.1 Å apart, so the difference between two sites might count as binding."}, {"member": "Ag", "note": "The guest's places with and without the vacancy are 1.2 Å apart, so the difference between two sites might count as binding."}, {"member": "In", "note": "The guest's places with and without the vacancy are 1.3 Å apart, so the difference between two sites might count as binding."}, {"member": "Sn", "note": "The guest's places with and without the vacancy are 1.4 Å apart, so the difference between two sites might count as binding."}, {"member": "Sb", "r²SCAN": 1.03, "PBEsol": 0.93, "RPBE": 0.75}, {"member": "La", "note": "The guest's places with and without the vacancy are 1.5 Å apart, so the difference between two sites might count as binding."}, {"member": "Hf", "r²SCAN": 0.3, "PBEsol": 0.26, "RPBE": 0.23}, {"member": "Ta", "r²SCAN": 0.04, "RPBE": -0.14}, {"member": "W", "note": "Beside the vacancy the guest led to an arrangement that is lower for the host's own atom too, and that gain would count as binding."}, {"member": "Re", "r²SCAN": -0.22, "PBEsol": -0.24, "RPBE": -0.23}, {"member": "Ir", "note": "The pair falls from its start with hardly any barrier, so that is no resting place."}, {"member": "Pt", "note": "The pair falls from its start with hardly any barrier, so that is no resting place."}, {"member": "Au", "note": "Beside the vacancy the guest led to an arrangement that is lower for the host's own atom too, and that gain would count as binding."}, {"member": "Bi", "r²SCAN": 1.29, "PBEsol": 1.08, "RPBE": 1.02}]}, {"quantity": "the hop's barrier, in eV", "methods_and_checks": ["Plane-wave PAW DFT, on paths that a learned potential proposed, in cells of 100 to 120 atoms that learned potentials quenched. The other methods are single points on them, and PBEsol's and RPBE's are scaled to their own volumes. This sort of host hasn't been checked. In metallic glasses, changes between guests in the main method's mean activation over the host's own atom missed those in measured activation energies of diffusion by 105% of their size. Sites differ, and one guest's barriers in one host scatter by a median 60% of their mean."], "members": [{"member": "Li", "r²SCAN": 0.05, "PBEsol": 0.13}, {"member": "Be", "note": "From both sites the guest relaxed to within 1 Å of one place, so it makes no hop between them."}, {"member": "B", "note": "From both sites the guest relaxed to within 1 Å of one place, so it makes no hop between them."}, {"member": "Na", "r²SCAN": 0.09, "PBEsol": 0.13, "RPBE": 0.0}, {"member": "Mg", "r²SCAN": 0.23, "PBEsol": 0.32, "RPBE": 0.23}, {"member": "Al", "r²SCAN": 0.41, "PBEsol": 0.47, "RPBE": 0.38}, {"member": "Si", "r²SCAN": 0.55, "PBEsol": 0.54, "RPBE": 0.46}, {"member": "P", "r²SCAN": 0.4, "PBEsol": 0.37, "RPBE": 0.39}, {"member": "Ti", "r²SCAN": 0.88, "PBEsol": 0.92, "RPBE": 0.84}, {"member": "V", "PBEsol": 0.88}, {"member": "Cr"}, {"member": "Mn"}, {"member": "Fe"}, {"member": "Co"}, {"member": "Ni"}, {"member": "Cu", "note": "From both sites the guest relaxed to within 1 Å of one place, so it makes no hop between them."}, {"member": "Zn", "note": "From both sites the guest relaxed to within 1 Å of one place, so it makes no hop between them."}, {"member": "Ga", "note": "The guest hardly rests at its start, as its path rises by under 0.05 eV, on the band or in the single points."}, {"member": "Ge", "note": "From both sites the guest relaxed to within 1 Å of one place, so it makes no hop between them."}, {"member": "Y", "r²SCAN": 0.42, "PBEsol": 0.43, "RPBE": 0.36}, {"member": "Zr", "r²SCAN": 0.53, "PBEsol": 0.51, "RPBE": 0.37}, {"member": "Nb", "r²SCAN": 0.61, "PBEsol": 0.66, "RPBE": 0.58}, {"member": "Mo", "r²SCAN": 0.61, "PBEsol": 0.71, "RPBE": 0.58}, {"member": "Ru", "r²SCAN": 0.36, "PBEsol": 0.33, "RPBE": 0.33}, {"member": "Rh", "note": "Its record lists a doubt.", "r²SCAN": 0.2, "PBEsol": 0.25, "RPBE": 0.21}, {"member": "Pd", "note": "From both sites the guest relaxed to within 1 Å of one place, so it makes no hop between them."}, {"member": "Ag", "note": "From both sites the guest relaxed to within 1 Å of one place, so it makes no hop between them."}, {"member": "In", "note": "From both sites the guest relaxed to within 1 Å of one place, so it makes no hop between them."}, {"member": "Sn", "note": "From both sites the guest relaxed to within 1 Å of one place, so it makes no hop between them."}, {"member": "Sb", "note": "From both sites the guest relaxed to within 1 Å of one place, so it makes no hop between them."}, {"member": "La", "note": "From both sites the guest relaxed to within 1 Å of one place, so it makes no hop between them."}, {"member": "Hf", "PBEsol": 0.7}, {"member": "Ta", "r²SCAN": 0.67, "PBEsol": 0.7, "RPBE": 0.62}, {"member": "W", "r²SCAN": 0.32, "PBEsol": 0.44, "RPBE": 0.45}, {"member": "Re", "r²SCAN": 0.19, "PBEsol": 0.2, "RPBE": 0.3}, {"member": "Ir", "note": "The guest hardly rests at its start, as its path rises by under 0.05 eV, on the band or in the single points."}, {"member": "Pt", "note": "The guest hardly rests at its start, as its path rises by under 0.05 eV, on the band or in the single points."}, {"member": "Au", "note": "From both sites the guest relaxed to within 1 Å of one place, so it makes no hop between them."}, {"member": "Bi", "note": "From both sites the guest relaxed to within 1 Å of one place, so it makes no hop between them."}]}, {"quantity": "the energy of forming the vacancy beside the guest and making the hop, over that for the host's own atom, in eV", "methods_and_checks": ["Plane-wave PAW DFT, on paths that a learned potential proposed, in cells of 100 to 120 atoms that learned potentials quenched. The other methods are single points on them, and PBEsol's and RPBE's are scaled to their own volumes. This sort of host hasn't been checked. In metallic glasses, changes between guests in the main method's mean activation over the host's own atom missed those in measured activation energies of diffusion by 105% of their size. Sites differ, and one guest's barriers in one host scatter by a median 60% of their mean."], "members": [{"member": "Li", "r²SCAN": -0.4, "PBEsol": -0.44, "RPBE": -0.37}, {"member": "Be", "note": "From both sites the guest relaxed to within 1 Å of one place, so it makes no hop between them."}, {"member": "B", "note": "From both sites the guest relaxed to within 1 Å of one place, so it makes no hop between them."}, {"member": "Na", "r²SCAN": -0.67, "PBEsol": -0.73, "RPBE": -0.73}, {"member": "Mg", "r²SCAN": -0.69, "PBEsol": -0.7, "RPBE": -0.62}, {"member": "Al", "r²SCAN": -0.56, "PBEsol": -0.61, "RPBE": -0.51}, {"member": "Si", "note": "Beside the vacancy the guest led to an arrangement that is lower for the host's own atom too, and that gain would count as binding."}, {"member": "P", "note": "The guest's places with and without the vacancy are 1.4 Å apart, so the difference between two sites might count as binding."}, {"member": "V", "PBEsol": 0.19, "RPBE": 0.08}, {"member": "Cr"}, {"member": "Mn"}, {"member": "Fe"}, {"member": "Co"}, {"member": "Ni"}, {"member": "Cu", "note": "From both sites the guest relaxed to within 1 Å of one place, so it makes no hop between them."}, {"member": "Zn", "note": "From both sites the guest relaxed to within 1 Å of one place, so it makes no hop between them."}, {"member": "Ga", "note": "The guest hardly rests at its start, as its path rises by under 0.05 eV, on the band or in the single points."}, {"member": "Ge", "note": "From both sites the guest relaxed to within 1 Å of one place, so it makes no hop between them."}, {"member": "Y", "r²SCAN": -0.99, "PBEsol": -0.97, "RPBE": -0.86}, {"member": "Zr", "r²SCAN": -0.71, "PBEsol": -0.71, "RPBE": -0.74}, {"member": "Nb", "r²SCAN": -0.14, "PBEsol": -0.08, "RPBE": 0.04}, {"member": "Mo", "r²SCAN": 0.21, "PBEsol": 0.24, "RPBE": 0.27}, {"member": "Ru", "r²SCAN": -0.49, "PBEsol": -0.45, "RPBE": -0.29}, {"member": "Rh", "note": "Its record lists a doubt.", "r²SCAN": -0.84, "PBEsol": -0.85, "RPBE": -0.71}, {"member": "Pd", "note": "From both sites the guest relaxed to within 1 Å of one place, so it makes no hop between them."}, {"member": "Ag", "note": "From both sites the guest relaxed to within 1 Å of one place, so it makes no hop between them."}, {"member": "In", "note": "From both sites the guest relaxed to within 1 Å of one place, so it makes no hop between them."}, {"member": "Sn", "note": "From both sites the guest relaxed to within 1 Å of one place, so it makes no hop between them."}, {"member": "Sb", "note": "From both sites the guest relaxed to within 1 Å of one place, so it makes no hop between them."}, {"member": "La", "note": "From both sites the guest relaxed to within 1 Å of one place, so it makes no hop between them."}, {"member": "Hf", "r²SCAN": -0.46, "PBEsol": -0.48, "RPBE": -0.34}, {"member": "Ta", "r²SCAN": -0.26, "PBEsol": -0.16, "RPBE": -0.08}, {"member": "W", "note": "Beside the vacancy the guest led to an arrangement that is lower for the host's own atom too, and that gain would count as binding."}, {"member": "Re", "r²SCAN": -0.47, "PBEsol": -0.47, "RPBE": -0.31}, {"member": "Ir", "note": "The guest hardly rests at its start, as its path rises by under 0.05 eV, on the band or in the single points."}, {"member": "Pt", "note": "The guest hardly rests at its start, as its path rises by under 0.05 eV, on the band or in the single points."}, {"member": "Au", "note": "From both sites the guest relaxed to within 1 Å of one place, so it makes no hop between them."}, {"member": "Bi", "note": "From both sites the guest relaxed to within 1 Å of one place, so it makes no hop between them."}]}]}